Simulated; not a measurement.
{"formula": "Ba3Pt8In", "space_group": "R3m", "property": "optical response and colour of a metal", "method": {"name": "r²SCAN", "program": "dft", "known_error": "In our tests on 21 metals, its reflectance near 633 nm missed the measured one by 4 percentage points in the median, but by 19 to 28 in copper, TiN and AuAl₂, and in an earlier test by 38 in VN."}, "notes": ["The spectrum is that of independent particles, without local fields or spin–orbit coupling. The free electrons' damping isn't calculated, but taken as 0.1 eV. The transitions between bands are smeared by 0.1 eV, and their lifetimes, which would smooth peaks and dips, are left out.", "A reflectance is a flat surface's at normal incidence, and the colour is that of its mirror reflection in daylight. They and ε are means over polarisations. The film is free-standing and has that mean ε, and the sunlight is AM1.5G. The sphere is far smaller than the wavelength, and a value for a range is a mean over photon energy.", "The lowest plasmon is taken as the first energy at which ε₁ rises through zero with an ε₂ under 2, or under 5 if that zero is sharp. The strongest peak of energy loss can lie far higher. Over 8 eV ε₁ often grazes zero, so the plasmon can be many eV wide, and another zero could have counted. Its energy hasn't been tested against measurement."], "structure": {"cell": {"a": 5.581, "c": 27.319}, "sites": [["Ba", "3a", 0, 0, 0], ["Ba", "3a", 0, 0, 0.1264], ["Ba", "3a", 0, 0, 0.5035], ["Pt", "3a", 0, 0, 0.313], ["Pt", "3a", 0, 0, 0.8139], ["Pt", "9b", 0.166, 0.834, 0.8995], ["Pt", "9b", 0.1689, 0.8311, 0.3946], ["In", "3a", 0, 0, 0.6273]], "relaxed_in": "r²SCAN", "starting_structure": "a calculated one from the Alexandria database"}, "values": {"unscreened_plasma_energy_of_free_electrons_eV": 3.16, "least_unscreened_plasma_energy_over_polarisations_eV": 3.06, "polarisation_of_plasmon_and_onset": "none, as they are those of the mean ε", "lowest_plasmon_eV": 11.7, "interband_onset_eV": null, "reflectance_percent": {"450 nm": 50, "550 nm": 55, "633 nm": 56, "650 nm": 55}, "permittivity_at_633_nm": {"ε1": 4.4, "ε2": 27}, "interband_ε2": {"0.5 eV": 40, "0.75 eV": 27, "1 eV": 20, "1.25 eV": 20, "1.5 eV": 27, "2 eV": 26, "3 eV": 14, "5 eV": 7.6}, "colour_CIELAB": {"L*": 79, "a*": 0, "b*": 5, "C*": 5}, "sunlight_absorbed_by_an_opaque_piece_percent": 46, "daylight_through_a_10_nm_film_percent": 20, "width_of_hyperbolic_range_eV": 0.0, "absorption_of_a_small_sphere_in_water_um2_per_um3": {"400 to 700 nm": 14, "700 to 1350 nm": 4.3}, "mean_interband_ε2_from_800_to_2500_nm": 25}, "ground_state": {"method": "r²SCAN", "program": "dft", "energy_above_hull_meV_per_atom": 34, "magnetic_order": "none"}, "notes_on_the_results": {"notes": ["The free electrons' plasma energy is 3.16 eV (3.2 across c and 3.1 along c). The mean ε₁ first rises through zero at 0.77 eV, but with an ε₂ of 28 that is too damped to count as a plasmon. The lowest zero that is sharp, or has little loss, is the plasmon at 11.70 eV.", "Up to 8 eV, the mean ε₂ of the transitions between bands has a local peak of 27 at 1.6 eV. It is already over 1 at 0.3 eV, the lowest energy that is looked at, so no onset is given. A clear window, in which it stays under 1 just above the plasmon, is looked for only where the plasmon lies under 5 eV.", "The absorption of a small sphere of it in water has no strong, clear peak between 0.5 and 5 eV, but rises to 60 μm² per μm³ by 5 eV. The sphere's plasmon needs ε₁ near −3.5 and a small ε₂.", "From 6.10 eV to 6.33 eV, ε₁ is negative for one polarisation and positive for another, and that is the widest of several such stretches. But to count as hyperbolic it has to be larger in size than ε₂ in both, and no such range is 0.05 eV wide. Within that stretch it comes nearest at 6.20 eV, where ε is −0.28 + 6.2i across c and 0.16 + 6.4i along c."]}, "run_times": {"this_property": ["r²SCAN single point with independent-particle optics (12 atoms, 256 k-points, 220 bands, k·p interpolation between the k-points): 4.0 min on 4 vCPUs (Intel Xeon)."]}}